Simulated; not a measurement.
{"formula": "Ir6ZnGa5", "space_group": "Cmmm", "property": "electric field gradients and quadrupole couplings", "method": {"name": "r²SCAN", "program": "dft", "known_error": "These runs use's own PAW data, which differ from the ground state's."}, "notes": ["The gradients are for atoms at rest. Vzz is the tensor's principal value of largest size. A coupling is the size of eQVzz/h, for the isotope's tabulated quadrupole moment Q (Stone, IAEA, INDC(NDS)-0833, 2021). A site's number counts its element's sites in the structure's order.", "Spin–orbit coupling is left out, which can move the gradients at and beside Ir. In our tests it moved some heavy elements' by next to nothing, and Bi's in Bi₂Se₃ by over half."], "caution": "Some of these results are doubtful; see the notes after them.", "values": {"sites": {"Ir1": {"Vzz_1e21_V_per_m2": 2.37, "asymmetry": 0.21, "Vzz_axis": "along b", "isotope": "191Ir", "quadrupole_coupling_size_MHz": 46.7, "highest_NQR_line_MHz": 23.5}, "Ir2": {"Vzz_1e21_V_per_m2": -2.07, "asymmetry": 0.43, "Vzz_axis": "along its bonds to Ga and Zn", "isotope": "191Ir", "quadrupole_coupling_size_MHz": 40.8, "highest_NQR_line_MHz": 21.0}, "Zn": {"Vzz_1e21_V_per_m2": 0.13, "asymmetry": 0.27, "isotope": "67Zn", "quadrupole_coupling_size_MHz": 0.372, "highest_NQR_line_MHz": 0.11}, "Ga1": {"Vzz_1e21_V_per_m2": 1.78, "asymmetry": 0.37, "isotope": "69Ga", "quadrupole_coupling_size_MHz": 7.36, "highest_NQR_line_MHz": 3.76}, "Ga2": {"Vzz_1e21_V_per_m2": 0.59, "asymmetry": 0.02, "isotope": "69Ga", "quadrupole_coupling_size_MHz": 2.42, "highest_NQR_line_MHz": 1.21}, "Ga3": {"Vzz_1e21_V_per_m2": -0.59, "asymmetry": 0.71, "isotope": "69Ga", "quadrupole_coupling_size_MHz": 2.44, "highest_NQR_line_MHz": 1.32}}}, "structure": {"cell": {"a": 4.267, "b": 12.807, "c": 6.035}, "sites": [["Ir", "4k", 0, 0, 0.2544], ["Ir", "8n", 0, 0.3316, 0.2503], ["Zn", "2b", 0.5, 0, 0], ["Ga", "2c", 0.5, 0, 0.5], ["Ga", "4i", 0, 0.1634, 0], ["Ga", "4j", 0, 0.1669, 0.5]], "relaxed_in": "r²SCAN", "starting_structure": "a guess, made by putting other elements into a known structure and scaling its cell"}, "ground_state": {"method": "r²SCAN", "program": "dft", "energy_above_hull_meV_per_atom": 0, "magnetic_order": "none"}, "notes_on_the_results": {"notes": ["At Ir1, a coarser mesh of k-points changes the gradient by 8%.", "At Ir2, a coarser mesh of k-points changes the gradient by 10%.", "By Löwdin's projections in the DFT code, Ir1's d orbitals hold 8.22 electrons, and dxy + dx²−y² − (dxz + dyz)/2 − dz² is +0.05, with z along the axis of Vzz; Ir2's d orbitals hold 8.18 electrons, and dxy + dx²−y² − (dxz + dyz)/2 − dz² is −0.05, with z along the axis of Vzz. These counts move charge from anions to cations, so they compare only between sites with like neighbours, and to about 0.03 electron. A positive imbalance makes Vzz more positive, but uneven p orbitals, which aren't counted, often outweigh it.", "The gradient at Ir1 and Ir2 is less sure than the known error says.", "At Zn, Ga1, Ga2 and Ga3, a coarser mesh of k-points may change the gradient by up to a quarter, or by 0.04 × 10²¹ V/m² where it is small.", "The remaining notes are on the crystal's structure and ground state.", "Spin–orbit coupling takes the ground state's density of states at the Fermi level from 0.14 to 0.11 per eV per atom."]}, "run_times": {"this_property": ["r²SCAN single point with electric field gradients (12 atoms, 1,152 k-points): 3.3 min on 4 vCPUs (Intel Xeon).", "r²SCAN single point with electric field gradients on a coarser k-mesh as a check (12 atoms, 540 k-points): 34 s on 4 vCPUs (Intel Xeon).", "r²SCAN single point (12 atoms, 540 k-points): 65 s on 4 vCPUs (Intel Xeon).", "Together these used 20 vCPU-minutes."]}}